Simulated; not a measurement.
{"formula": "Eu6In2NH", "space_group": "Fm-3m", "property": "Mössbauer parameters", "of": {"nucleus": "151Eu"}, "method": {"name": "r²SCAN+rVV10", "program": "dft", "known_error": "In our tests its isomer shifts missed 26 measured ones by 1.3 mm/s on average, of a range of 14."}, "notes": ["The parameters are for atoms at rest. Velocities are for the γ ray of 21.54 keV. The coupling is eQVzz, for the ground level's tabulated quadrupole moment Q of +903 mb (Stone, IAEA, INDC(NDS)-0833, 2021).", "The isomer shift is against EuF₃, from the density at the nucleus by a straight line that is fitted to the measured shifts of 26 sites. It spreads the shifts of Eu(II) about half as widely again as they are measured. For Eu(III) it has held only in oxides and a fluoride. Beside Cl and Br, r²SCAN left that ion partly divalent, and its shift 4 mm/s too low. We haven't compared this nucleus's calculated couplings with measured ones.", "Spin–orbit coupling is left out, which can move the gradients at and beside Eu and In. In our tests it moved some heavy elements' by next to nothing, and Bi's in Bi₂Se₃ by over half.", "The gradients are those of the magnetic state, whose order, uneven filling of the orbitals or slight distortion can give a site a gradient or an asymmetry that the structure's symmetry forbids.", "In a metal, Eu that is really trivalent or of intermediate valence can come out too nearly divalent, with a shift that is several mm/s too low.", "A range runs over a site's atoms, which the magnetic state makes differ.", "The remaining notes are on the crystal's structure and ground state.", "r²SCAN can make the volume of a compound of divalent Eu 5% too small. It also binds trivalent Eu too weakly, by about 0.6 eV for each Eu atom beyond its usual error, in our test against measurement."], "caution": "The crystal's structure or ground state is in some doubt; see the notes after the results.", "values": {"sites": {"Eu": {"isomer_shift_mm_per_s": {"from": -6.8, "to": -6.5}, "quadrupole_coupling_mm_per_s": {"from": -17.33, "to": -12.26}, "Vzz_1e21_V_per_m2": {"from": -13.8, "to": -9.8}, "asymmetry": {"from": 0.0, "to": 0.19}, "Vzz_axis": "along ⟨100⟩ (along its bonds to H and N)"}}}, "structure": {"cell": {"a": 10.131}, "sites": [["Eu", "24e", 0.242, 0, 0], ["In", "8c", 0.25, 0.25, 0.25], ["N", "4a", 0, 0, 0], ["H", "4b", 0.5, 0.5, 0.5]], "relaxed_in": "r²SCAN+rVV10", "starting_structure": "a guess, made by putting other elements into another crystal's structure, and relaxing or resizing it with learned potentials"}, "ground_state": {"method": "r²SCAN+rVV10", "program": "dft", "energy_above_hull_meV_per_atom": 0, "magnetic_order": "antiferromagnetic", "kind_of_order_is_decided_in_this_method": false}, "notes_on_the_results": {"notes": ["No hyperfine field is given, since in our tests at Eu and Gd its contact part was 3 to 8 times the whole measured field.", "The remaining notes are on the crystal's structure and ground state.", "The magnetic order is undecided, since the lowest states are too close to rank with confidence.", "In its magnetic order, a distortion strains the crystal by up to 1.7% and shifts atoms by up to 0.02 Å, which is averaged out in the structure that is given.", "r²SCAN puts europium's filled 4f states too high, which often closes a gap. In that functional the crystal's electrons nearly fill whole bands, so the real one may well be a semiconductor.", "r²SCAN+rVV10 can choose the wrong magnetic order in a metal."]}, "run_times": {"this_property": ["r²SCAN+rVV10 single point with electric field gradients, 2 runs (20 atoms, spin-polarised): 77 s (392 k-points) and 1.7 min (245 k-points) on 16 vCPUs (Intel Xeon)."]}}